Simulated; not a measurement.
{"formula": "WSe2", "space_group": "P-6m2", "property": "infrared spectrum", "method": {"name": "r²SCAN+rVV10, from the harmonic vibrations at Γ and the Born charges, with the response to a field in r²SCAN", "program": "dft", "known_error": "In our tests of r²SCAN on 200 measured infrared and Raman lines of 41 crystals, half of the frequencies were within 1.6% and nine in ten within 7%, soft ones worst, but no intensity was compared with a measurement."}, "notes": ["By symmetry, the optical modes are 5A1′ + 5E″, seen in Raman spectra alone; 6A2″, seen in infrared spectra alone; and 6E′, seen in both Raman and infrared spectra.", "Only a few kinds of bond are examined in naming a mode's motion, so it may also stretch others.", "The lines are at their harmonic, transverse frequencies. Stability away from Γ wasn't calculated. Intensities are areas, averaged over directions and for a mole of the formula as it's written. A relative one has the largest as 100, and is null where symmetry forbids the line. Brackets give the direction of the field that is absorbed. Only the main shares of the kinetic energy are given.", "The values leave out spin–orbit coupling.", "The remaining notes are on the crystal's structure and ground state.", "The gap in r²SCAN+rVV10 is typically 20 to 30% too narrow, by our tests.", "With spin–orbit coupling a gap in r²SCAN+rVV10 is usually too narrow, so it needn't be nearer the real one than the gap without."], "caution": "Some of these results are doubtful; see the notes after them.", "structure": {"cell": {"a": 3.303, "c": 26.503}, "sites": [["W", "1a", 0, 0, 0], ["W", "1d", "1/3", "2/3", 0.5], ["W", "2g", 0, 0, 0.2517], ["Se", "2g", 0, 0, 0.4372], ["Se", "2h", "1/3", "2/3", 0.0628], ["Se", "2i", "2/3", "1/3", 0.1889], ["Se", "2i", "2/3", "1/3", 0.3145]], "relaxed_in": "r²SCAN+rVV10", "starting_structure": "a calculated one from the Open Quantum Materials Database"}, "values": {"infrared_active_lines": 12, "strongest_line_cm-1": 248, "its_intensity_km_per_mol": 25.2, "total_intensity_km_per_mol": 28.5, "highest_polar_longitudinal_frequency_cm-1": 311, "lines": [{"frequency_cm-1": 11, "symmetry": "E′ (⊥ c)", "relative_intensity": 0, "raman_active": true, "kinetic_energy": "W 54%, Se 46%"}, {"frequency_cm-1": 12, "symmetry": "E″", "relative_intensity": null, "raman_active": true, "kinetic_energy": "W 54%, Se 46%"}, {"frequency_cm-1": 18, "symmetry": "E′ (⊥ c)", "relative_intensity": 0, "raman_active": true, "kinetic_energy": "W 54%, Se 46%"}, {"frequency_cm-1": 24, "symmetry": "A2″ (∥ c)", "relative_intensity": 0, "raman_active": false, "kinetic_energy": "W 54%, Se 46%"}, {"frequency_cm-1": 24, "symmetry": "A1′", "relative_intensity": null, "raman_active": true, "kinetic_energy": "W 54%, Se 46%"}, {"frequency_cm-1": 34, "symmetry": "A2″ (∥ c)", "relative_intensity": 0, "raman_active": false, "kinetic_energy": "W 55%, Se 45%"}, {"frequency_cm-1": 174, "symmetry": "E″", "relative_intensity": null, "raman_active": true, "kinetic_energy": "Se 100%"}, {"frequency_cm-1": 175, "symmetry": "E″", "relative_intensity": null, "raman_active": true, "kinetic_energy": "Se 100%"}, {"frequency_cm-1": 175, "symmetry": "E′ (⊥ c)", "relative_intensity": 0, "raman_active": true, "kinetic_energy": "Se 100%"}, {"frequency_cm-1": 176, "symmetry": "E″", "relative_intensity": null, "raman_active": true, "kinetic_energy": "Se 100%"}, {"frequency_cm-1": 248, "symmetry": "E′ (⊥ c)", "relative_intensity": 100, "raman_active": true, "kinetic_energy": "Se 54%, W 46%", "motion": "stretches W–Se"}, {"frequency_cm-1": 248, "symmetry": "E″", "relative_intensity": null, "raman_active": true, "kinetic_energy": "Se 54%, W 46%", "motion": "stretches W–Se"}, {"frequency_cm-1": 248, "symmetry": "E′ (⊥ c)", "relative_intensity": 0, "raman_active": true, "kinetic_energy": "Se 54%, W 46%", "motion": "stretches W–Se"}, {"frequency_cm-1": 248, "symmetry": "E′ (⊥ c)", "relative_intensity": 0, "raman_active": true, "kinetic_energy": "Se 54%, W 46%", "motion": "stretches W–Se"}, {"frequency_cm-1": 251, "symmetry": "A1′", "relative_intensity": null, "raman_active": true, "kinetic_energy": "Se 100%", "motion": "stretches W–Se"}, {"frequency_cm-1": 253, "symmetry": "A2″ (∥ c)", "relative_intensity": 0, "raman_active": false, "kinetic_energy": "Se 100%", "motion": "stretches W–Se"}, {"frequency_cm-1": 253, "symmetry": "A1′", "relative_intensity": null, "raman_active": true, "kinetic_energy": "Se 100%", "motion": "stretches W–Se"}, {"frequency_cm-1": 255, "symmetry": "A1′", "relative_intensity": null, "raman_active": true, "kinetic_energy": "Se 100%", "motion": "stretches W–Se"}, {"frequency_cm-1": 308, "symmetry": "A2″ (∥ c)", "relative_intensity": 13, "raman_active": false, "kinetic_energy": "Se 54%, W 46%", "motion": "stretches W–Se"}, {"frequency_cm-1": 310, "symmetry": "A1′", "relative_intensity": null, "raman_active": true, "kinetic_energy": "Se 54%, W 46%", "motion": "stretches W–Se"}, {"frequency_cm-1": 310, "symmetry": "A2″ (∥ c)", "relative_intensity": 0, "raman_active": false, "kinetic_energy": "Se 54%, W 46%", "motion": "stretches W–Se"}, {"frequency_cm-1": 311, "symmetry": "A2″ (∥ c)", "relative_intensity": 0, "raman_active": false, "kinetic_energy": "Se 55%, W 45%", "motion": "stretches W–Se"}]}, "ground_state": {"method": "r²SCAN+rVV10", "program": "dft", "energy_above_hull_meV_per_atom": 5, "magnetic_order": "none"}, "notes_on_the_results": {"notes": ["The Born charges, as means over directions and each element's atoms, are −0.88 for W and 0.44 for Se. A line's dipole needn't follow from the mean Born charges, since their principal values run from −1.06 to −0.48 for W.", "The lowest vibration at Γ, at 11 cm⁻¹, is too near zero to tell whether the crystal would distort.", "The remaining notes are on the crystal's structure and ground state.", "The crystal lies 5 meV per atom above another structure of this formula, a measured one (COD 9012193) in space group P6_3/mmc."]}, "run_times": {"this_property": ["r²SCAN+rVV10 finite-difference Γ-point phonons with their ground state (12 atoms, 64 k-points): 52 s on 16 vCPUs (AMD EPYC).", "r²SCAN DFPT permittivity and Born charges with their ground state (12 atoms, 64 k-points, further k-points of its own for the field's response): 17 s on 16 vCPUs (AMD EPYC).", "Together these used 18 vCPU-minutes."]}}